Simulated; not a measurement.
{"formula": "YTaCo2", "space_group": "P4/mmm", "property": "magnetic ground state among collinear orders", "method": {"name": "r²SCAN", "program": "dft", "known_error": "On metals of V to Ni other than oxides and halides in our tests, it told rightly whether a magnet has a net moment or is an antiferromagnet in 82 of 96, made strong magnets' net moments 14% too large on average, and gave moments to 13 of 22 that have no magnetic order. Its competing phases and elements may have used any of our builds. Put on one zero, their energies agreed within 0.13 meV per atom in nine of ten, but about one magnetic run in fifty ended in another state."}, "notes": ["The moments are spins alone, and a site's is that within a sphere whose radius is about 0.4 of its atom's shortest bond.", "The values with spin–orbit coupling rest on a further run, with no atom moved and the spins started along c. All the others leave it out.", "r²SCAN puts the magnetic metals Cr, Fe and Co too low in energy beside many of their compounds, so one that has been made can seem unstable, most of all where that element is among its competing phases.", "Plain r²SCAN's moments in the antiferromagnetic metals that we tested were about right where the measured ones are large, but 1 to 2 μB too high where those are about 2 μB or less. Plain r²SCAN also gives moments, small or large, to many metals that have no magnetic order."], "caution": "Some of these results are doubtful; see the notes after them.", "structure": {"cell": {"a": 3.162, "c": 6.684}, "sites": [["Y", "1a", 0, 0, 0], ["Ta", "1b", 0, 0, 0.5], ["Co", "2h", 0.5, 0.5, 0.2945]], "relaxed_in": "r²SCAN", "starting_structure": "a calculated one from the Alexandria database"}, "values": {"magnetic_order": "antiferromagnetic", "kind_of_order_is_decided_in_this_method": true, "net_moment_μB_per_formula_unit": 0.0, "site_moments_μB": {"Y": [0.09, -0.09], "Co": [1.48, -1.48]}, "with_spin_orbit": {"sizes_of_spin_moments_μB": {"Co": 1.48}}, "without_it_on_the_same_k_points": {"sizes_of_spin_moments_μB": {"Co": 1.49}}, "list_of_orders": [{"order": "the ground state's order (spins opposed in all of the Co–Co pairs at 2.77 Å, none at 3.16 Å and none at 3.90 Å)", "energy_meV_per_magnetic_atom": -22}, {"order": "parallel spins", "energy_meV_per_magnetic_atom": 0}, {"order": "spins opposed in all of the Co–Co pairs at 2.77 Å, half at 3.16 Å and none at 3.90 Å", "energy_meV_per_magnetic_atom": 31}, {"order": "spins opposed in none of the Co–Co pairs at 2.77 Å, half at 3.16 Å and none at 3.90 Å", "energy_meV_per_magnetic_atom": 50}]}, "ground_state": {"method": "r²SCAN", "program": "dft", "energy_above_hull_meV_per_atom": 27}, "notes_on_the_results": {"notes": ["By their coarse meshes of k-points, the list's energies can be several meV off.", "Spins are opposed in all of the Co–Co pairs at 2.75 Å and in none at 3.16 Å. The spins form (001) layers 2.8 to 3.9 Å apart, two up and two down.", "This is the lowest state found from 13 collinear starts. The list's distances and energies, per Co, are from rougher runs with fewer k-points, on the structure relaxed from parallel spins. With the two compared states relaxed and with the full k-points, this state lies 22 meV per Co below parallel spins. The list leaves out further states, from +53 up."]}}